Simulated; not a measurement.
{"formula": "MgBeSi2P4", "space_group": "I-4", "property": "electronic permittivity and Born charges", "method": {"name": "HSE06 perturbation theory, with the ions held, on the structure from r²SCAN", "program": "dft", "known_error": "In our tests of HSE06 on 19 crystals without moments, the electronic permittivity was typically 2% from the measured one, and at worst 35% too low."}, "notes": ["Those differ slightly, which adds to the error of any difference between the runs, and can by itself fail a check.", "The indices and the reflectance, at normal incidence, hold well below the gap and above the vibrations, and the polarisability is by Clausius and Mossotti's relation. A single permittivity is a mean over directions, and the single index and the reflectance follow from the mean electronic permittivity. The principal indices are listed lowest first, and the birefringence is their spread.", "Tensors have x along a and y in the plane of a and b, and a Born tensor is that of the atom at its site's listed position, with a row for each direction of the field. An element's sites are numbered in the structure's order.", "The structure's stability wasn't tested in HSE06.", "The remaining notes are on the crystal's structure and ground state.", "The gap in r²SCAN is typically 20 to 30% too narrow, by our tests."], "caution": "Some of these results are doubtful; see the notes after them.", "values": {"electronic_permittivity": 7.99, "refractive_index": 2.83, "principal_refractive_indices": [2.813, 2.813, 2.853], "birefringence": 0.04, "reflectance_below_the_gap": 0.228, "electronic_polarisability_Å3_per_formula_unit": 25.1, "electronic_permittivity_tensor": [[7.92, 0, 0], [0, 7.92, 0], [0, 0, 8.14]], "born_charges_e": [{"site": "Mg", "mean": 1.8, "tensor": [[1.8, -0.15, 0], [0.15, 1.8, 0], [0, 0, 1.81]]}, {"site": "Be", "mean": 1.44, "tensor": [[1.66, 0.14, 0], [-0.14, 1.66, 0], [0, 0, 0.98]]}, {"site": "Si1", "mean": 2.11, "tensor": [[1.79, 0.3, 0], [-0.3, 1.79, 0], [0, 0, 2.76]]}, {"site": "Si2", "mean": 2.22, "tensor": [[2.35, -0.33, 0], [0.33, 2.35, 0], [0, 0, 1.97]]}, {"site": "P", "mean": -1.89, "tensor": [[-1.98, 0.19, 0.07], [0.17, -1.81, 0.04], [-0.06, -0.07, -1.88]]}]}, "structure": {"cell": {"a": 5.368, "c": 10.417}, "sites": [["Mg", "2a", 0, 0, 0], ["Be", "2c", 0, 0.5, 0.25], ["Si", "2b", 0, 0, 0.5], ["Si", "2d", 0, 0.5, 0.75], ["P", "8g", 0.2288, 0.2354, 0.3657]], "relaxed_in": "r²SCAN", "starting_structure": "a calculated one from the Open Quantum Materials Database"}, "ground_state": {"method": "r²SCAN", "program": "dft", "energy_above_hull_meV_per_atom": 54, "magnetic_order": "none"}, "notes_on_the_results": {"notes": ["The field's k-mesh was a little too coarse. So HSE06's response is corrected by two thirds of the change that r²SCAN shows from that mesh to a converged one, since HSE06's electronic permittivity changed by about that share in our tests. Uncorrected, the mean electronic permittivity is 7.90."]}, "run_times": {"this_property": ["HSE06 single point (8 atoms, 32 k-points): 10 s on 16 vCPUs (AMD EPYC).", "HSE06 DFPT permittivity and Born charges with their ground state (8 atoms, 32 k-points): 4.1 min on 16 vCPUs (AMD EPYC).", "HSE06 DFPT permittivity and Born charges with their ground state (8 atoms, 128 k-points): 9.0 min on 32 vCPUs (AMD EPYC).", "r²SCAN DFPT permittivity and Born charges with their ground state (8 atoms, 32 k-points): 24 s on 4 vCPUs (AMD EPYC).", "r²SCAN DFPT permittivity and Born charges with their ground state (8 atoms, 128 k-points): 27 s on 16 vCPUs (AMD EPYC).", "r²SCAN DFPT permittivity and Born charges with their ground state (8 atoms, 5×5×5 k-mesh, further k-points of its own for the field's response): 12 s on 16 vCPUs (AMD EPYC).", "Together these used 6.1 vCPU-hours."]}}